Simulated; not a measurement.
{"formula": "ZrPdAu4", "space_group": "C2/m", "property": "plasma frequency and Fermi velocity", "method": {"name": "r²SCAN", "program": "The DFT code and BoltzTraP2 26.3.1", "known_error": "In our tests on 28 metals, its plasma frequencies missed the measured ones by 13% in the median and were mostly too high, most of all in the magnets Fe and FeSn, at 1.7 and 2.6 times the measured."}, "notes": ["BoltzTraP2 interpolated the bands from 1550 irreducible k-points. The sums over the Fermi surface are at 300 K, without spin–orbit coupling. The plasma frequency is Drude's, unscreened. All electrons are taken to have one mean free path λ, which isn't calculated. Correlations that make electrons heavier are left out."], "values": {"plasma_frequency_eV": 3.51, "rms_fermi_velocity_1e5_m_per_s": 5.23, "resistivity_times_mean_free_path_1e-16_ohm_m2": 22.5, "lowest_plasma_frequency_eV": 3.29, "highest_plasma_frequency_eV": 3.69, "resistivity_times_mean_free_path_along_best_axis_1e-16_ohm_m2": 20.7, "resistivity_times_mean_free_path_along_worst_axis_1e-16_ohm_m2": 25.5}, "structure": {"cell": {"a": 5.09, "b": 8.756, "c": 5.087, "beta": 112.61}, "sites": [["Zr", "2a", 0, 0, 0], ["Pd", "2d", 0, 0.5, 0.5], ["Au", "4g", 0, 0.3348, 0], ["Au", "4h", 0, 0.1639, 0.5]], "relaxed_in": "r²SCAN", "starting_structure": "a calculated one from the Alexandria database"}, "ground_state": {"method": "r²SCAN", "program": "dft", "energy_above_hull_meV_per_atom": 48, "magnetic_order": "none"}, "notes_on_the_results": {"notes": ["The plasma frequency is 3.69 eV at 13° from the normal to the bc plane, 3.56 along b and 3.29 at 13° from c, with a root mean square of 3.51. On their own k-mesh, these sums have 0.30 states per eV and atom at the Fermi level.", "The resistivity times λ is 20.7 × 10⁻¹⁶ Ω m² at 2° from the normal to the bc plane, 22.0 along b and 25.5 at 2° from c, with a harmonic mean of 22.5."]}, "run_times": {"this_property": ["r²SCAN single point with band energies, 5 runs (6 atoms, 8×8×8 k-mesh): from 9 s (bands at 205 k-points) to 18 s (bands at 1,550 k-points) on 16 vCPUs (AMD EPYC), summing to 61 s.", "BoltzTraP2, band interpolation and Boltzmann transport, 3 runs (6 atoms, 4 bands): from 8 s (205 irreducible k-points) to 13 s (1,550 irreducible k-points) on 4 vCPUs (AMD EPYC), summing to 30 s.", "Together these used 18 vCPU-minutes."]}}